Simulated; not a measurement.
{"property": "core-level binding energies and their shifts (XPS)", "surface": "α-cristobalite SiO₂(101) with 4.9 single silanols per nm²", "species": "GeF4 (germanium tetrafluoride), adsorbed whole. Its Ge is bonded to 1 O of the surface. It accepts 2 hydrogen bonds.", "structure_from": "r²SCAN+rVV10 in our DFT code relaxed it, after a search with a learned potential. It's a structure in which the adsorbate stays whole, but not the lowest.", "series": ["Core levels after adsorption of compounds of Ge on α-cristobalite SiO₂(101) with 4.9 single silanols per nm², changing the ligands", "Core levels after adsorption of the compounds MF4 on α-cristobalite SiO₂(101) with 4.9 single silanols per nm², changing the central atom M", "Core levels after adsorption of GeF4 on the metals, nitrides and oxides that meet in selective deposition, changing the surface"], "slab": "The slab was cut from the bulk crystal, with two sheets of tetrahedra. Its lowest layers are held at the bulk's places, and their cut bonds are capped with H. Its top was annealed with the learned potential PET-MAD-S 1.6, and r²SCAN+rVV10 then chose among several forms. Here its cell has 64 O, 32 Si, 16 H, Ge and 4 F in all, on 1.63 nm², which makes 0.61 of the added species per nm².", "definition": "A binding energy is the energy that takes one electron out of that atom's core shell, with the other electrons relaxed and the nuclei held, as in the main line of an X-ray photoelectron spectrum (XPS). It counts from the clean face's vacuum level, with the substrate's own lines held where they are on the clean face, as spectra are aligned in practice. A measured spectrum counts from the sample's Fermi level, and so lies several eV lower, so it's the distances between the lines here, the substrate's included, that compare with one. A shift is this line less the other, so that a positive one is a higher binding energy. Its initial-state part is the change in the depth of the shell's Kohn–Sham level without a hole, and its final-state part is the rest, which is negative where the hole is better screened. Satellites, multiplets and vibrations are left out.", "method": "Plane-wave PAW DFT in VASP 6.6.1, in r²SCAN, HSE06 and PBEsol, all on that one structure, with a cutoff of 450 eV, real-space projectors, Gaussian smearing of 0.05 eV, the Γ point, and the Coulomb kernel cut off across the vacuum. The PAW files are O, Si_GW, H, Ge_d and F. Each energy is the difference of two self-consistent total energies, with and without the hole (ΔSCF). The hole is spherical and has no spin, and the rest of the core is frozen. The runs have no spin. The electron leaves the slab. Our own classical correction turns the thin slab, with a hole in every cell, into a thick solid with one hole. It treats the hole as a charge in a layered dielectric (after Komsa and Pasquarello, Phys. Rev. Lett. 110, 095505, 2013), whose permittivity is the slab's own answer to a field in r²SCAN. With a hole the bands' fillings are held, with few or no empty bands, so VASP's warnings of too few bands and of their order are expected. The energy is minimised until a step gains under 3 meV, or for at most 16 steps (twice, if those still gain over 30), in PBEsol from the ground state's orbitals, and then in each other functional from the last one's. That aims at the state which grows out of the ground state, though where the hole pulls an empty level down, electrons can drift into it. Ge's 3d shell is in the valence, so a hole in its 3p shell stands in for one in 3d. Charges are Bader's, from critic2, and count the hole's own. They're only a rough guide to a shift, since a hole makes its atom's basin swell, and the border between two atoms of one element moves easily. So a species' gain of Bader electrons overstates what the hole draws from the slab, most of all where its atom is bonded to the surface. A bond here is a distance within about 0.4 Å of the sum of two covalent radii.", "scale": "The calculation gives only differences, so each functional is made to match one measured line of each element, which no shift depends on: Ge 3d5/2 at 36.85 eV in GeH4 gas (our estimate from the unresolved doublet's 36.9 eV in Perry and Jolly, 1973, on a later calibration); F 1s at 694.31 eV in HF gas (as given by Beach, 1985); O 1s at 539.9 eV in H2O gas (as given by Ozaki et al., 2016); Si 2p3/2 at 107.1 eV in SiH4 gas (our estimate from the 107.3 eV that Ozaki et al., 2016 give for Si 2p, which we take for the doublet's centre).", "known_errors": "Our lab check was on OH, water and small molecules on oxides, half of them on TiO₂. r²SCAN missed 14 measured shifts between two lines of one element in one sample by 0.30 eV on average, or 11% of their mean size (HSE06 by 0.31 eV and PBEsol by 0.29 eV), and by 1.1 at most, and had the right sign in 14 of the 14 of 0.2 eV or more. It missed 4 distances between lines of unlike elements by 0.34 eV on average, or 0.16% (HSE06 by 0.26 eV and PBEsol by 0.53 eV), and by 0.5 at most. That met our own marks. It had no case like this one, with such a species on this sort of substrate, so these values' errors may be larger. On the molecules by which we chose the PAW files, r²SCAN's shifts differed on average from those of all-electron PySCF, whose whole core relaxes, by 0.04 eV for Ge (1%; 5 molecules; 0.10 eV in the final-state part alone), 0.03 eV for F (3%; 8 molecules; 0.01 eV in the final-state part alone), 0.03 eV for O (2%; 8 molecules; 0.05 eV in the final-state part alone) and 0.18 eV for Si (7%; 6 molecules; 0.11 eV in the final-state part alone). In tests on a few insulators and semiconductors, a line moved by 0.03 eV on average and 0.16 at most with the holes twice as far apart, at the same coverage (21 holes, in PBEsol); by 0.03 eV on average and 0.10 at most with a thicker slab (9 holes, in PBEsol); by 0.01 eV on average and 0.08 at most with a finer k-mesh (15 holes, in PBEsol); by 0.03 eV on average and 0.13 at most with a cutoff of 600 eV and exact projectors (9 holes, in r²SCAN). Between our thin slabs of one compound, the distance of the substrate's own lines from each other varies by up to about 0.4 eV (0.7 in SrTiO₃). No shift of a surface species from a free molecule was checked against measurements, and such a one also has the error of the face's vacuum level. The lines are for this coverage, and include the field of the species in the other cells. In three PBEsol tests outside metals, a quarter of the coverage moved a line by 0.14 to 0.37 eV, or 14 to 27% of the species' change to the vacuum level. A line also depends on its structure: bonds 0.02 Å shorter moved one molecule's Hf 4f by 0.22 eV.", "substrate": {"about": "Its own lines are of a hole on one atom near the clean slab's middle, which is only 4 Å under its outermost atoms, moved by their initial-state shifts to the mean of that element's atoms there.", "binding_energy_eV": {"Si 2p3/2": {"r²SCAN": 108.64, "HSE06": 108.69, "PBEsol": 108.4}, "O 1s": {"r²SCAN": 537.97, "HSE06": 537.95, "PBEsol": 537.94}}, "electronic_permittivity_in_the_slab's_middle_in_r²SCAN": 2.2, "change_of_the_vacuum_level_from_the_clean_face's_in_r²SCAN_eV": 0.47}, "lines": [{"line": "Ge 3d5/2", "atom": "Ge1", "which_is": "Ge in GeF4, bonded to 4 F, and to O of the surface", "atoms_like_it_with_itself": 1, "bond_lengths_ang": {"F": [1.7, 1.71, 1.72, 1.73], "surface O": [2.14]}, "height_over_the_clean_face's_outermost_heavy_atom_ang": 1.9, "binding_energy_eV": {"r²SCAN": 39.3, "HSE06": 39.52, "PBEsol": 39.07}, "shifts": [{"from": "free GeF4's Ge bonded to 4 F", "eV": {"r²SCAN": -1.77, "HSE06": -1.73, "PBEsol": -1.83}, "initial-state_part_in_r²SCAN_eV": -0.7, "final-state_part_in_r²SCAN_eV": -1.07}], "in_r²SCAN": {"bader_charge_without_and_with_the_hole_e": [2.7, 3.06], "species'_gain_of_bader_electrons_with_the_hole": 0.17, "correction_for_the_hole's_images_already_included_eV": 2.26}}, {"line": "F 1s", "atom": "F2", "which_is": "F in GeF4, bonded to Ge", "atoms_like_it_with_itself": 1, "bond_lengths_ang": {"Ge": [1.71]}, "height_over_the_clean_face's_outermost_heavy_atom_ang": 3.4, "binding_energy_eV": {"r²SCAN": 691.6, "HSE06": 691.59, "PBEsol": 691.57}, "shifts": [{"from": "free GeF4's F bonded to Ge", "eV": {"r²SCAN": -2.26, "HSE06": -2.28, "PBEsol": -2.26}, "initial-state_part_in_r²SCAN_eV": -1.62, "final-state_part_in_r²SCAN_eV": -0.64}], "in_r²SCAN": {"bader_charge_without_and_with_the_hole_e": [-0.7, 0.05], "species'_gain_of_bader_electrons_with_the_hole": 0.07, "correction_for_the_hole's_images_already_included_eV": 2.38}}, {"line": "F 1s", "atom": "F3", "which_is": "F in GeF4, bonded to Ge", "atoms_like_it_with_itself": 3, "bond_lengths_ang": {"Ge": [1.72]}, "hydrogen_bonds": ["accepted from O, 2.11 Å from the H"], "height_over_the_clean_face's_outermost_heavy_atom_ang": 1.0, "binding_energy_eV": {"r²SCAN": 692.15, "HSE06": 692.15, "PBEsol": 692.07}, "shifts": [{"from": "free GeF4's F bonded to Ge", "eV": {"r²SCAN": -1.7, "HSE06": -1.71, "PBEsol": -1.76}, "initial-state_part_in_r²SCAN_eV": -0.63, "final-state_part_in_r²SCAN_eV": -1.07}], "in_r²SCAN": {"bader_charge_without_and_with_the_hole_e": [-0.71, 0.03], "species'_gain_of_bader_electrons_with_the_hole": 0.11, "range_of_the_like_atoms'_initial-state_shifts_from_this_one_eV": [-0.33, 0.01], "correction_for_the_hole's_images_already_included_eV": 2.2}}, {"line": "O 1s", "atom": "O4", "which_is": "surface O bonded to H and Si, and to Ge of the species", "atoms_like_it_with_itself": 1, "bond_lengths_ang": {"H": [0.97], "Si": [1.67], "species Ge": [2.14]}, "hydrogen_bonds": ["donated to O, 2.23 Å from the H"], "height_over_the_clean_face's_outermost_heavy_atom_ang": 0.0, "binding_energy_eV": {"r²SCAN": 539.58, "HSE06": 539.59, "PBEsol": 539.48}, "shifts": [{"from": "the substrate's own line", "eV": {"r²SCAN": 1.61, "HSE06": 1.64, "PBEsol": 1.54}, "initial-state_part_in_r²SCAN_eV": 1.35, "final-state_part_in_r²SCAN_eV": 0.26}], "in_r²SCAN": {"bader_charge_without_and_with_the_hole_e": [-1.46, -0.91], "correction_for_the_hole's_images_already_included_eV": 2.07}}], "agreement_of_the_functionals": {"shifts_whose_sign_they_agree_on": 4, "shifts_whose_sign_they_disagree_on": 0, "their_mean_span": "0.07 eV, or 4% of the shifts' mean size"}, "clean_face's_top_atoms'_binding_energies_in_r²SCAN_eV": ["O bonded to H and Si, 0.3 Å deep: 538.52", "O bonded to 2 Si, 1.3 Å deep: 538.13", "O bonded to 2 Si, 1.9 Å deep: 538.04", "O bonded to 2 Si, 2.9 Å deep: 537.98"], "structure": {"about": "In Å, with z along the outward normal. The atoms with lines are numbered, and the rest of the species and the slab's nearest atoms follow.", "cell_ang": [[12.857, 0.0, 0.0], [-2.052, 12.692, 0.0], [0.0, 0.0, 22.0]], "atoms": ["Ge1 0.00 0.00 0.00", "F2 -0.79 0.44 1.45", "F3 -0.41 1.42 -0.89", "O4 0.83 -0.56 -1.89", "F -0.87 -1.47 -0.27", "F 1.60 -0.17 0.55", "H 0.90 -1.53 -1.95", "Si 1.05 0.25 -3.34", "H -2.36 -1.24 -1.49", "H -2.27 2.29 -1.38", "O 1.25 -0.91 -4.44", "O -0.28 1.08 -3.67", "O 2.31 1.24 -3.22", "O -2.71 -0.71 -2.22", "O -2.97 2.80 -1.80", "O 1.16 -3.72 -2.28", "H 2.03 -3.81 -1.86", "O 3.43 -2.08 -3.67"]}, "run_times": ["the ground state of a slab in VASP, in PBEsol and then r²SCAN and then HSE06, with its answer to a field (117 atoms): 1,516 s on 16 vCPUs (AMD EPYC).", "a core hole of a slab in VASP, in PBEsol and then r²SCAN and then HSE06, 4 runs (117 atoms): 505 to 987 s each on 16 vCPUs (AMD EPYC, Intel Xeon)."]}